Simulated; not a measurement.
{"property": "energy of a planar fault", "host": "Ru", "host_structure": "hcp", "fault": "extrinsic stacking fault on (0 0 0 1)", "series": ["The extrinsic stacking fault on (0 0 0 1) in hcp crystals", "Planar faults in hcp Ru"], "definition": "The energy is the excess over the perfect crystal, for each unit of the fault's area.", "method": "r²SCAN, with plane waves and PAW, in a periodic cell of 13 atoms with no vacuum, and one fault in its 28 Å. The stacking defines the structure, so none was searched for. The atoms and the cell relaxed along the normal, keeping the threefold symmetry. The plane waves faded out smoothly about a cutoff of 450 eV, with Gaussian smearing of 0.2 eV, and energies are taken to zero width. It was relaxed on 23×23×3 k-points, and its energy is on 41×41×4. The DFT code's search for lower electronic states ran on each final structure, and included magnetic ones. PBEsol, RPBE and LDA repeated it as single points on r²SCAN's structures, at 360, 360 and 360 eV. The structures were scaled by 0.996 for PBEsol, 1.011 for RPBE and 0.990 for LDA, which brings the pure host to that functional's own volume. There is no spin–orbit coupling, and no vibration or temperature. Neighbours are listed out to 3.22 Å, or to 1.22 times the nearest one's distance if that is more.", "known_errors": "Against measured intrinsic faults in eight fcc metals, three of them from compilations, the median error was 7% (11 mJ/m²) in r²SCAN, 9% in PBEsol and 21% in RPBE. Other stackings weren't checked, nor any hcp metal but Co. Cells half as long again moved 14 faults' energies by 1.2 mJ/m² (0.5%) on average, and at most by 9 (2.5%). A metal's expansion is an estimate, corrected by the finer mesh's stress and a guessed stiffness, and can differ by 0.05 Å from its relaxed structure's.", "fault_energy_mJ_per_m2": {"r2SCAN": 1028, "PBEsol": 1006, "RPBE": 904, "LDA": 1039}, "agreement": "The methods agree on the sign. They span 135, or 14% of their mean size.", "at_the_fault_r2SCAN": {"energy_for_each_cell_of_the_plane_meV": 406.3, "area_of_that_cell_ang2": 6.33, "on_the_coarser_mesh_mJ_per_m2": 1038, "expansion_along_the_normal_ang": 0.12, "before_relaxing_mJ_per_m2": 1139, "layers_by_cubic_or_hexagonal_stacking": "hhhhhccchhhhh", "nearest_inequivalent_atoms": [{"element": "Ru", "height_ang": -4.34, "stacking": "hexagonal", "neighbours_ang": "3 Ru at 2.626, 3 Ru at 2.657, 6 Ru at 2.704", "bader_charge_e": 0.0}, {"element": "Ru", "height_ang": -2.19, "stacking": "cubic", "neighbours_ang": "3 Ru at 2.657, 3 Ru at 2.687, 6 Ru at 2.704", "bader_charge_e": 0.0}, {"element": "Ru", "height_ang": 0.0, "stacking": "cubic", "neighbours_ang": "6 Ru at 2.687, 6 Ru at 2.704", "bader_charge_e": -0.01}]}, "perfect_crystal_r2SCAN": {"space_group": "P6_3/mmc (194)", "unstrained_cell_to_which_the_indices_refer": {"a_ang": 2.704, "b_ang": 2.704, "c_ang": 4.263, "alpha": 90.0, "beta": 90.0, "gamma": 120.0}, "bulk_modulus_at_fixed_shape_and_sites_GPa": 338, "atoms": [{"element": "Ru", "neighbours_ang": "6 Ru at 2.642, 6 Ru at 2.704", "bader_charge_e": 0.0}]}, "structure_r2SCAN": {"space_group": "P-3m1 (164)", "cell_ang": [[2.704, 0.0, 0.0], [1.352, 2.342, 0.0], [0.0, 0.0, 27.829]], "atoms_ang": ["Ru 0.000 0.000 -0.063", "Ru 1.352 0.781 2.067", "Ru 0.000 0.000 4.204", "Ru 1.352 0.781 6.339", "Ru 0.000 0.000 8.451", "Ru 1.352 0.781 10.601", "Ru 2.704 1.561 12.788", "Ru 0.000 0.000 14.974", "Ru 1.352 0.781 17.125", "Ru 0.000 0.000 19.236", "Ru 1.352 0.781 21.372", "Ru 0.000 0.000 23.508", "Ru 1.352 0.781 25.638"]}, "run_times": ["r²SCAN relaxation of the perfect crystal, in the DFT code (2 atoms): 19 s on 8 vCPUs (AMD EPYC).", "r²SCAN relaxation of a fault, with single points of it and of the perfect crystal, in the DFT code (13 atoms): 175 s on 16 vCPUs (AMD EPYC).", "PBEsol search for the perfect crystal's volume, in the DFT code (2 atoms): 7 s on 8 vCPUs (AMD EPYC).", "PBEsol single points on r²SCAN's structures, in the DFT code (13 atoms): 58 s on 16 vCPUs (AMD EPYC).", "RPBE search for the perfect crystal's volume, in the DFT code (2 atoms): 9 s on 8 vCPUs (AMD EPYC).", "RPBE single points on r²SCAN's structures, in the DFT code (13 atoms): 64 s on 16 vCPUs (AMD EPYC).", "LDA search for the perfect crystal's volume, in the DFT code (2 atoms): 7 s on 8 vCPUs (AMD EPYC).", "LDA single points on r²SCAN's structures, in the DFT code (13 atoms): 54 s on 16 vCPUs (AMD EPYC)."]}